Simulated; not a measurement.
{"formula": "RbGe3NbO9", "space_group": "P-6c2", "property": "large polarons", "method": {"name": "r²SCAN, by Fröhlich's model and Feynman's solution of it, from the band masses, the Born charges and the vibrations at Γ", "program": "dft", "known_error": "In our tests on six simple semiconductors and halides, the electrons' coupling lay within 20% of the value that follows from measurements in five (listed by Devreese, arXiv:cond-mat/0004497) and was half of it in CuCl (whose measured phonon we took from memory), and holes, edges of d or f bands and compounds of Pb, Bi or Po weren't tested."}, "notes": ["Masses are in electron masses, at the polar phonons' energy from each band edge, and α is the Fröhlich coupling. The model leaves out short-range forces, which can trap a carrier whatever its α.", "Here k is in the reciprocal vectors of the cell that is given.", "The remaining notes are on the crystal's structure and ground state.", "In a wide-gap oxide of Ti, V, Nb, Ta, Mo or W, the gap in r²SCAN is typically 0 to 15% below the measured edge of absorption, by our tests."], "values": {"electron_frohlich_coupling": 4.08, "electron_polaron_binding_meV": 277, "electron_polaron_mass_m_e": 4.8, "hole_frohlich_coupling": 7.29, "hole_polaron_binding_meV": null, "hole_polaron_mass_m_e": null, "mean_longitudinal_polar_phonon_meV": 65}, "structure": {"cell": {"a": 7.072, "c": 10.218}, "sites": [["Rb", "2a", 0, 0, 0], ["Ge", "6k", 0.4539, 0.0442, 0.25], ["Nb", "2c", "1/3", "2/3", 0], ["O", "6k", 0.4031, 0.2641, 0.25], ["O", "12l", 0.1059, 0.4359, 0.1105]], "relaxed_in": "r²SCAN", "starting_structure": "a measured one from the Crystallography Open Database"}, "ground_state": {"method": "r²SCAN", "program": "dft", "energy_above_hull_meV_per_atom": 10, "magnetic_order": "none"}, "notes_on_the_results": {"notes": ["ε∞ is 3.14 and ε₀ is 9.85, and 1/ε∞ − 1/ε₀, as a mean over directions, is 0.216. The longitudinal polar modes that screen most lie between 35 and 115 meV. One mean stands for them only roughly.", "Electrons, at Γ: the conductivity mass is 1.4, and α uses ⟨√m⟩² = 1.5. Summed over the polar modes, α is 4.08, and with a mean phonon of 64 meV the length √(ħ/2mω) is 6.3 Å. The polaron is bound by 277 meV, and its mass is 4.8. With the band's anisotropy, the coupling adds to the polaron's mass, to first order, as α = 5.28 would in a round band. By direction and band, the masses run from about 0.53 to 3.3 or more, so one mass stands for them only roughly. The band is no ellipsoid, and by a rough estimate its warping could change the polaron's mass by a tenth to a fifth. Another valley at a point near k = (0.46, 0.09, 0), 0.07 eV further from the gap, is left out.", "Holes, at M: the conductivity mass is 3.4, and α uses ⟨√m⟩² = 4.8. Summed over the polar modes, α is 7.29, and with a mean phonon of 64 meV the length √(ħ/2mω) is 3.5 Å. The polaron is bound by 547 meV, and its mass is 150. With the band's anisotropy, the coupling adds to the polaron's mass, to first order, as α = 11.00 would in a round band. By direction and band, the masses run from about 1.4 to 23 or more, so one mass stands for them only roughly. The polaron's binding and mass count as no value, since so strongly coupled a carrier may well trap itself and hop, which a large polaron's model doesn't describe.", "Each band within 0.12 eV of an edge is calculated out to 0.4 Å⁻¹ from it, and interpolated smoothly between the calculated directions. The conductivity mass is from the carriers' mean squared speed in those bands, by Boltzmann's weights. Their kT is set to two fifths of the phonons' energy, so that a parabolic band's current would be carried at that energy.", "For the coupling and the range of masses, a band is taken as a parabola in each direction, which understates α and the polaron's mass where it flattens further out. Where it doesn't reach the phonons' energy, the parabola is fitted where it comes nearest to that, and is rough. In the coupling, a split-off band counts by its Boltzmann factor at 300 K, or is left out if it's over 0.04 eV away and flat in some direction. A polaron's mass is the conductivity mass times the factor that Feynman's whole solution gives for the ellipsoid that best fits its band."]}, "run_times": {"this_property": ["r²SCAN DFPT Γ-point phonons, permittivity and Born charges with their ground state (28 atoms, 48 k-points, further k-points of its own for the field's response): 1.8 min on 16 vCPUs (AMD EPYC).", "r²SCAN single point with band energies, 4 runs (28 atoms, 48 k-points): from 11 s (bands at 17 k-points) to 21 s (bands at 49 k-points) on 16 vCPUs (AMD EPYC), summing to 62 s.", "r²SCAN single point with band energies (28 atoms, 48 k-points, bands at 3 k-points): 21 s on 4 vCPUs (AMD EPYC).", "Together these used 46 vCPU-minutes."]}}